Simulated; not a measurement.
{"formula": "RaCa2As2", "space_group": "P-3m1", "property": "refractive index and optical absorption", "method": {"name": "r²SCAN+rVV10 by independent particles, moved to HSE06's gap, without excitons, local fields, phonons or spin–orbit coupling", "program": "dft", "known_error": "In our tests on 54 crystals with direct gaps over 1.2 eV, it missed the refractive index measured below the gap by 3% on average, while Abbe numbers were about a quarter too high, and absorption near the edge was often only half the measured."}, "notes": ["The onsets share the error of HSE06's gap. In our tests on 150 semiconductors to which it gave 1 to 4 eV, HSE06 missed the measured gap by 0.3 eV on average, and was up to about 1 eV too narrow in ionic ones.", "The remaining notes are on the crystal's structure and ground state.", "Nearly all the compounds of Ra from which the hull is built are copies of like elements' compounds, so a missing competing phase is likelier than usual.", "The gap in r²SCAN+rVV10 is typically 20 to 30% too narrow, by our tests."], "values": {"refractive_index_at_long_wavelengths": 2.54, "electronic_permittivity": 6.45, "refractive_index_at_589_nm": 2.97, "refractive_index_at_589_nm_by_polarisation": {"across c": 2.99, "along c": 2.95}, "birefringence_at_long_wavelengths": 0.056, "birefringence_at_589_nm": 0.035, "abbe_number": null, "onset_of_direct_absorption_at_1_per_μm_eV": 2.19, "onset_above_band_gap_eV": 0.07, "onset_of_direct_absorption_at_10_per_μm_eV": 2.66, "direct_absorption_at_589_nm_per_μm": 0, "efficiency_of_an_ideal_solar_cell_0.5_μm_thick_by_direct_absorption_percent": 17.9}, "structure": {"cell": {"a": 4.89, "c": 8.159}, "sites": [["Ra", "1a", 0, 0, 0], ["Ca", "2d", "1/3", "2/3", 0.366], ["As", "2d", "1/3", "2/3", 0.7368]], "relaxed_in": "r²SCAN+rVV10", "starting_structure": "a guess, made by putting other elements into another crystal's structure, with its cell estimated from like compounds, by learned potentials and a fit to DFT's volumes"}, "ground_state": {"method": "r²SCAN+rVV10", "program": "dft", "energy_above_hull_meV_per_atom": 0, "magnetic_order": "none"}, "notes_on_the_results": {"notes": ["Every transition is moved up by 0.41 eV, which makes the least direct gap 2.19 eV, as in HSE06. The band gap in HSE06 is 2.12 eV, and without phonons nothing is absorbed between the two.", "The transition across r²SCAN+rVV10's least direct gap, at M, is allowed: its Kane energy 2|p|²/m is 1.03 eV, as a mean over polarisations (1.5 across c and 0.00 along c).", "Some polarisation reaches 1 per μm at 2.19 eV, and at 2.48 eV all of them do, a spread of 0.29 eV. By axis, it is first reached at 2.19 eV across c and 2.48 eV along c.", "Up to 9 eV, the mean ε₂, smoothed by 0.1 eV, has a peak of 9.4 at 4.1 eV.", "The mean index rises by 0.3364 from 656 to 486 nm, for an Abbe number of 5.9, which doesn't count, since the crystal absorbs at or near those wavelengths.", "Sunlight (AM1.5G) offers 12.1 mA/cm² above the band gap of 2.12 eV, of which a film 500 nm thick on a mirror, with no reflection at its front, absorbs 10.7 by direct transitions. With only the radiative loss of a perfect absorber with that gap, a film's efficiency would be 17.9%.", "Spin–orbit coupling, which is left out, narrows the band gap by 0.09 eV, but hardly changes the least direct one."]}, "run_times": {"this_property": ["HSE06 single point with band energies (5 atoms, 75 k-points, bands at 6 k-points): 13 s on 16 vCPUs (Intel Xeon).", "r²SCAN+rVV10 single point with independent-particle optics, 2 runs (5 atoms, 144 k-points): 27 s (1 k-point for the optics, 26 empty bands) and 8.3 min (45 empty bands, k·p interpolation between the k-points) on 4 vCPUs (Intel Xeon).", "Together these used 39 vCPU-minutes."]}}